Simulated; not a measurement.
{"formula": "V4FeRu", "space_group": "P4/mmm", "property": "optical response and colour of a metal", "method": {"name": "r²SCAN", "program": "dft", "known_error": "In our tests on 21 metals, its reflectance near 633 nm missed the measured one by 4 percentage points in the median, but by 19 to 28 in copper, TiN and AuAl₂, and in an earlier test by 38 in VN."}, "notes": ["The spectrum is that of independent particles, without local fields or spin–orbit coupling. The free electrons' damping isn't calculated, but taken as 0.1 eV. The transitions between bands are smeared by 0.1 eV, and their lifetimes, which would smooth peaks and dips, are left out.", "A reflectance is a flat surface's at normal incidence, and the colour is that of its mirror reflection in daylight. They and ε are means over polarisations. The film is free-standing and has that mean ε, and the sunlight is AM1.5G. The sphere is far smaller than the wavelength, and a value for a range is a mean over photon energy. The dip is the lowest clear local minimum from 390 to 750 nm, and its place is only rough.", "These are the figures of the magnetic order that is given, and can change much with that order. The plasma energy and colour can be far off if the moments are false.", "The lowest plasmon is taken as the first energy at which ε₁ rises through zero with an ε₂ under 2, or under 5 if that zero is sharp. The strongest peak of energy loss can lie far higher. Over 8 eV ε₁ often grazes zero, so the plasmon can be many eV wide, and another zero could have counted. Its energy hasn't been tested against measurement.", "The remaining notes are on the crystal's structure and ground state.", "r²SCAN puts the magnetic metals Cr, Fe and Co too low in energy beside many of their compounds, so one that has been made can seem unstable, most of all where that element is among its competing phases.", "r²SCAN can give a metal moments that are too large, or that the real one lacks, and can choose the wrong order."], "caution": "The crystal's structure or ground state is in some doubt; see the notes after the results.", "values": {"unscreened_plasma_energy_of_free_electrons_eV": 4.27, "least_unscreened_plasma_energy_over_polarisations_eV": 3.6, "polarisation_of_plasmon_and_onset": "across c", "lowest_plasmon_eV": 11.15, "interband_onset_eV": null, "reflectance_percent": {"450 nm": 60, "550 nm": 60, "633 nm": 59, "650 nm": 59}, "permittivity_at_633_nm": {"ε1": 7.8, "ε2": 34}, "dip_in_reflectance": {"wavelength_nm": 690, "reflectance_percent": 58}, "interband_ε2": {"0.5 eV": 62, "0.75 eV": 66, "1 eV": 53, "1.25 eV": 36, "1.5 eV": 33, "2 eV": 34, "3 eV": 27, "5 eV": 9.7}, "colour_CIELAB": {"L*": 82, "a*": 0, "b*": -1, "C*": 1}, "sunlight_absorbed_by_an_opaque_piece_percent": 38, "daylight_through_a_10_nm_film_percent": 12, "width_of_hyperbolic_range_eV": 0.0, "absorption_of_a_small_sphere_in_water_um2_per_um3": {"400 to 700 nm": 8.2, "700 to 1350 nm": 3.6}, "mean_interband_ε2_from_800_to_2500_nm": 50}, "structure": {"cell": {"a": 2.96, "c": 8.917}, "sites": [["V", "2g", 0, 0, 0.3292], ["V", "2h", 0.5, 0.5, 0.162], ["Fe", "1a", 0, 0, 0], ["Ru", "1d", 0.5, 0.5, 0.5]], "relaxed_in": "r²SCAN", "starting_structure": "a calculated one from the Alexandria database"}, "ground_state": {"method": "r²SCAN", "program": "dft", "energy_above_hull_meV_per_atom": 36, "magnetic_order": "ferrimagnetic", "kind_of_order_is_decided_in_this_method": false}, "notes_on_the_results": {"notes": ["The free electrons' plasma energy is 4.27 eV (4.6 across c and 3.6 along c). The plasmon is given for light polarised across c, where the crystal conducts best. That polarisation's ε₁ first rises through zero at 1.25 eV, but with an ε₂ of 35 that is too damped to count as a plasmon. The lowest zero that is sharp, or has little loss, is the plasmon at 11.15 eV.", "For light polarised across c, the ε₂ of the transitions between bands is already over 1 at 0.3 eV, the lowest energy that is looked at, so no onset is given. A clear window, in which it stays under 1 just above the plasmon, is looked for only where the plasmon lies under 5 eV.", "The absorption of a small sphere of it in water has no strong, clear peak between 0.5 and 5 eV, but rises to 42 μm² per μm³ by 5 eV. The sphere's plasmon needs ε₁ near −3.5 and a small ε₂.", "From 0.42 eV to 1.25 eV, ε₁ is negative for one polarisation and positive for another, and that is the widest of several such stretches. But to count as hyperbolic it has to be larger in size than ε₂ in both, and no such range is 0.05 eV wide. Within that stretch it comes nearest at 0.52 eV, where ε is −19 + 75i across c and 19 + 78i along c.", "The remaining notes are on the crystal's structure and ground state.", "The magnetic order is undecided, since the lowest states are too close to rank with confidence."]}, "run_times": {"this_property": ["r²SCAN single point with independent-particle optics (6 atoms, 1,152 k-points, 100 bands, k·p interpolation between the k-points, spin-polarised): 2.4 min on 4 vCPUs (AMD EPYC)."]}}